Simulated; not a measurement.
{"series": "F as an interstitial at the grain boundaries of MoSi2 (C11b)", "what_changes": "the boundary", "about": "These values are gathered from the members' own records, and the series may have further members that aren't given here. A pair of members is compared in the methods that have both. The methods disagree on it if two put it in opposite orders, each by more than any stated margin, and it's otherwise too close to tell if one is within that margin. Signs are counted likewise. A percentage is null where the mean size is within the margin. Agreement between methods doesn't show that they're right.", "quantities": [{"quantity": "segregation energy, in eV: the guest's lowest form at the boundary less its lowest in the bulk, so negative where it's bound", "methods_and_checks": ["r²SCAN relaxations, from a learned potential's search, with the other methods as single points on those structures, scaled to their own lattices. They're at 0 K, with one guest in a small periodic cell. A guest is kept to its named sort of site, in the bulk too, though it may prefer another. In our tests on 6 cases in conducting compounds, twice the area moved the lowest segregation energy by 0.03 eV on average (3% of the mean size, and at most 0.05 eV), and the change in the work of separation by 0.02 eV on average (2% of the mean size, and at most 0.03 eV). Harder searches on other potentials found a form over 0.05 eV lower, in the bulk or at the boundary, in 1 of 20 random cases, and on the faces in 1 of 20. The wider cells were of NiAl, RuAl and TiN, the searches were in those, ZrN and TaN, and neither had a silicide or an antisite. An added guest in a conducting compound has many forms. The perfect crystal's energy, from which a segregation energy counts, is corrected to a cell of 432 sites, by a method's own change there, or else by that of r²SCAN (or RPBE, for RPBE+D4). In MoSi2 and WSi2 a defect's energy can converge slowly with the cell's size. So a weak binding's sign may differ at a lower coverage. Too few measurements could be compared to pass or fail our segregation energies in conducting compounds. Against the only one, a loosely measured free energy in NiAl, r²SCAN bound the guest too strongly, by 438% of the measured size."], "members": [{"member": "(103)[010] symmetric tilt boundary", "r²SCAN": -1.45, "PBEsol": -1.46, "RPBE": -1.4}, {"member": "(211) twin boundary", "r²SCAN": -2.9, "PBEsol": -2.96, "RPBE": -2.81}, {"member": "(112)[1-10] symmetric tilt boundary", "r²SCAN": -3.07, "PBEsol": -3.21, "RPBE": -3.01}, {"member": "(114)[1-10] symmetric tilt boundary", "r²SCAN": -3.26, "PBEsol": -3.25, "RPBE": -3.2}], "agreement": {"margin": 0.05, "all methods": {"on_each_member's_sign": {"agree": 4, "disagree": 0}, "on_each_pair's_order": {"agree": 5, "disagree": 0, "too_close_to_tell": 1}}, "PBEsol against r²SCAN": {"on_each_member's_sign": {"agree": 4, "disagree": 0}, "on_each_pair's_order": {"agree": 5, "disagree": 0, "too_close_to_tell": 1}, "mean_difference": -0.05, "mean_absolute_difference_as_percent_of_the_mean_size": 2.1, "mean_absolute_difference_in_changes_between_members_as_percent_of_their_mean_size": 8.9}, "RPBE against r²SCAN": {"on_each_member's_sign": {"agree": 4, "disagree": 0}, "on_each_pair's_order": {"agree": 6, "disagree": 0}, "mean_difference": 0.065, "mean_absolute_difference_as_percent_of_the_mean_size": 2.4, "mean_absolute_difference_in_changes_between_members_as_percent_of_their_mean_size": 2.1}}}, {"quantity": "change in the ideal work of separation, in eV for each guest, when the boundary is parted into two free faces, with the guest in its lowest form on or just under either face", "methods_and_checks": ["r²SCAN relaxations, from a learned potential's search, with the other methods as single points on those structures, scaled to their own lattices. They're at 0 K, with one guest in a small periodic cell. A guest is kept to its named sort of site, in the bulk too, though it may prefer another. In our tests on 6 cases in conducting compounds, twice the area moved the lowest segregation energy by 0.03 eV on average (3% of the mean size, and at most 0.05 eV), and the change in the work of separation by 0.02 eV on average (2% of the mean size, and at most 0.03 eV). Harder searches on other potentials found a form over 0.05 eV lower, in the bulk or at the boundary, in 1 of 20 random cases, and on the faces in 1 of 20. The wider cells were of NiAl, RuAl and TiN, the searches were in those, ZrN and TaN, and neither had a silicide or an antisite. An added guest in a conducting compound has many forms. Too few measurements could be compared to pass or fail our changes to cohesion in conducting compounds. r²SCAN had the right sign for 0 of 2 guests that mechanical tests find to strengthen NiAl's boundaries, or for 2 of 2 with the guest left where the cut finds it. No other compound was checked."], "members": [{"member": "(103)[010] symmetric tilt boundary", "r²SCAN": -4.7, "PBEsol": -4.69, "RPBE": -4.74}, {"member": "(211) twin boundary", "r²SCAN": -3.64, "PBEsol": -3.6, "RPBE": -3.66}, {"member": "(112)[1-10] symmetric tilt boundary", "note": "In a form that counts on the faces, the pushed Si atom lies 4.0 Å from the guest. So they're nearly two separate defects, which may gain more by parting further than was allowed.", "r²SCAN": -3.09, "PBEsol": -3.17, "RPBE": -3.3}, {"member": "(114)[1-10] symmetric tilt boundary", "note": "In a form that counts on the faces, the pushed Si atom lies 5.1 Å from the guest. So they're nearly two separate defects, which may gain more by parting further than was allowed. In r²SCAN, on the faces, the cell without the guest is magnetic, which may be an artefact. So its faces are metastable, and the value of a guest that disturbs them is unsure by up to about 0.4 eV.", "r²SCAN": -3.75, "PBEsol": -3.75, "RPBE": -3.87}], "agreement": {"margin": 0.05, "all methods": {"on_each_member's_sign": {"agree": 4, "disagree": 0}, "on_each_pair's_order": {"agree": 6, "disagree": 0}}, "PBEsol against r²SCAN": {"on_each_member's_sign": {"agree": 4, "disagree": 0}, "on_each_pair's_order": {"agree": 6, "disagree": 0}, "mean_difference": -0.0075, "mean_absolute_difference_as_percent_of_the_mean_size": 0.9, "mean_absolute_difference_in_changes_between_members_as_percent_of_their_mean_size": 7.5}, "RPBE against r²SCAN": {"on_each_member's_sign": {"agree": 4, "disagree": 0}, "on_each_pair's_order": {"agree": 6, "disagree": 0}, "mean_difference": -0.0975, "mean_absolute_difference_as_percent_of_the_mean_size": 2.6, "mean_absolute_difference_in_changes_between_members_as_percent_of_their_mean_size": 13.2}}}]}